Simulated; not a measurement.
{"formula": "FePdBr5", "space_group": "C2/c", "property": "magnetic ground state among collinear orders", "method": {"name": "r²SCAN+U+rVV10 (U = 2.5 eV on Fe)", "program": "dft", "known_error": "On oxides and halides with a U in our tests, it told rightly whether a magnet has a net moment or is an antiferromagnet in 158 of 184, missed measured ordered moments by 0.3 μB on average, and gave an order to 10 of 11 that really have none. Its competing phases and elements may have used any of our builds. Put on one zero, their energies agreed within 0.13 meV per atom in nine of ten, but about one magnetic run in fifty ended in another state."}, "notes": ["The moments are spins alone, and a site's is that within a sphere whose radius is about 0.4 of its atom's shortest bond.", "A label such as Br2 counts that element's sites, in the structure's order.", "In our tests on five chlorides and bromides, the gap in r²SCAN with a U was up to 1.5 eV too narrow."], "caution": "Some of these results are doubtful; see the notes after them.", "values": {"magnetic_order": "antiferromagnetic", "kind_of_order_is_decided_in_this_method": true, "net_moment_μB_per_formula_unit": 0.0, "site_moments_μB": {"Fe": [3.83, -3.83], "Br2": [0.16, -0.16], "Br3": [0.09, -0.09]}, "list_of_orders": [{"order": "the ground state's order (spins opposed in all of the Fe–Fe pairs at 5.09 Å and none at 5.87 Å)", "energy_meV_per_magnetic_atom": -12.1}, {"order": "spins opposed in all of the Fe–Fe pairs at 5.09 Å and half at 5.87 Å", "energy_meV_per_magnetic_atom": -10.4}, {"order": "spins opposed in half of the Fe–Fe pairs at 5.09 Å and half at 5.87 Å", "energy_meV_per_magnetic_atom": -9.0}, {"order": "spins opposed in half of the Fe–Fe pairs at 5.09 Å and none at 5.87 Å", "energy_meV_per_magnetic_atom": -7.0}, {"order": "parallel spins", "energy_meV_per_magnetic_atom": 0}]}, "structure": {"cell": {"a": 9.07, "b": 11.948, "c": 8.846, "beta": 116.34}, "sites": [["Fe", "4e", 0, 0.3963, 0.25], ["Pd", "4a", 0, 0, 0], ["Br", "4e", 0, 0.9067, 0.25], ["Br", "8f", 0.0123, 0.2838, 0.4657], ["Br", "8f", 0.2079, 0.4565, 0.8379]], "relaxed_in": "r²SCAN+U+rVV10 (U = 2.5 eV on Fe)", "starting_structure": "a calculated one from the Alexandria database"}, "ground_state": {"method": "r²SCAN+U+rVV10", "program": "dft", "energy_above_hull_meV_per_atom": 126}, "notes_on_the_results": {"notes": ["By their coarse meshes of k-points, the list's energies can be several meV off.", "The crystal's relaxation moved far from the starting structure.", "Spins are opposed in all of the Fe–Fe pairs at 5.07 Å and in none at 5.88 Å. The spins form alternating (1 0 −1) layers, 3.8 Å apart.", "This is the lowest state found from 15 collinear starts. The list's distances and energies, per Fe, are from rougher runs with fewer k-points, on the structure relaxed from parallel spins. With the two compared states relaxed and with the full k-points, this state lies 12.3 meV per Fe below parallel spins. The list leaves out further states, from −6.9 up."]}}